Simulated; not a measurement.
{"formula": "Cu3AuZn2", "space_group": "C2/c", "property": "Bader charges", "method": {"name": "r²SCAN, with Bader's analysis of the density", "program": "our DFT code", "known_error": "In our tests on over 100 crystals, our DFT code's and VASP's mean charges of an element differed by 0.01 e in the median, and by about 0.3 e at most, in perchlorates, where our DFT code's match a calculation with all the electrons."}, "notes": ["Sites are numbered by element in the order of the structure's list, and are given only where an element's atoms differ by 0.05 e or more.", "A Bader charge is not an oxidation state: in a salt it's usually smaller, and in an alloy it also counts how the atoms share the space.", "Our own script averages the atoms' charges, and gives any maximum of the density on a bond between two like atoms of a non-metal or metalloid to those atoms.", "Electrons between the atoms, as in an electride, count as an atom's unless the density has a maximum there.", "The values leave out spin–orbit coupling."], "values": {"mean_charges_e": {"Cu": 0.0, "Au": -0.69, "Zn": 0.35}, "charges_of_unlike_sites_e": {"Cu1": -0.04, "Cu2": 0.01}, "mean_basin_volumes_Å3": {"Cu": 12.2, "Au": 19.6, "Zn": 12.2}}, "structure": {"cell": {"a": 6.765, "b": 7.372, "c": 6.571, "beta": 100.66}, "sites": [["Cu", "4e", 0, 0.0795, 0.25], ["Cu", "8f", 0.2288, 0.0884, 0.9992], ["Au", "4e", 0, 0.4227, 0.25], ["Zn", "8f", 0.1255, 0.2409, 0.627]], "relaxed_in": "r²SCAN", "starting_structure": "a calculated one from the Alexandria database"}, "ground_state": {"method": "r²SCAN", "program": "our DFT code", "energy_above_hull_meV_per_atom": 87, "magnetic_order": "none"}, "run_times": {"this_property": ["Our DFT code, r²SCAN single point with Bader charges (12 atoms, 600 k-points): 40 s on 16 vCPUs (Intel Xeon)."]}}